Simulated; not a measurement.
{"fragment": "Mo(CH2CHCH2)Cp(CO)2", "formula": "MoC10H10O2", "covered_by": "H*, 8 in the cell, or 4.6 a nm²", "abbreviations": {"Cp": "cyclopentadienyl, C5H5"}, "face": "Mo(110)", "about": "Part of a network of reactions for the thermal atomic layer deposition of Mo on itself. The slab was cut from the crystal at rev-vdW-DF2's lattice (a = 3.149 Å), and is 6.7 Å thick, with its lowest 50% of atoms held. In rev-vdW-DF2's tests of this slab with Cl, CO and an adatom, a finer k-mesh than the energies' moved an energy of adsorption by up to 0.03 eV (1.5%), a wider cell (where the site was the same) by 0.02 eV (0.8%), and more held layers by 0.02 eV (0.9%), where the percentages are of those energies' mean size. ", "method": "Plane-wave PAW DFT in our DFT code. rev-vdW-DF2 made the structures and vibrations, from starts that learned potentials proposed, and r²SCAN+rVV10, optB88-vdW and RPBE are single points on those structures. optB88-vdW is close kin to rev-vdW-DF2, so their agreement shows little. RPBE has no dispersion, so it binds large fragments too weakly, to the slab and to each other. A star marks what is adsorbed. Energies are electronic, with no zero-point energy unless they say so. PET-MAD ran with D3 dispersion. The slab is Mo100, with its lowest 50 atoms held, in a cell of 1.75 nm² by 25 Å, with a dipole correction. Its k-mesh is 2×2 shifted for structures and 3×3 for energies, which are extrapolated from a Gaussian smearing of 0.2 eV. Each energy had a search for lower electronic states. rev-vdW-DF2's also tested for a magnet, and the other methods have spin only where it found one. In a bond or a structure the slab's atoms are marked (s) and the layer's (l), and z is from the slab's highest atom under the layer alone. Atoms count as bonded within 1.22 times the sum of their covalent radii plus 0.1 Å, and hollows of different stacking aren't told apart. Wavenumbers are with the slab held still, so by the reduced mass the stretch of a bond to one of its atoms is too low, by up to about half where that atom is much the lighter. The layer is held still too, so the stretch of a heavy atom's bond to one of its light atoms can be several times too low. The layer's copies are spectators, and whatever the equation names is added to them. Every structure has that same count, which stay whole on the slab but are arranged anew, and its energy is taken against the layer alone, as its own search arranged it, which needn't be the lowest way. What is added can squeeze the spectators into the rest of a small cell, which can cost more than on a wide face at this coverage. Only a metal atom that is added, bare or in a complex, may bond to spectators, and not if one of its ligands is their like. Any other bond to one counts as another species, and so as another step. Whether such a layer would form, or last at a process's temperature, isn't tested here.", "the_layer_alone_in_rev-vdW-DF2": {"copies_by_their_bonds": {"H to 3 Mo": 8}}, "known_errors": ["Against 9 binding energies of H, O and small molecules on Ru, Rh and Ir, derived from measurements, the mean absolute error was 0.33 eV (29% of the mean size) in rev-vdW-DF2, 0.49 (43%) in r²SCAN+rVV10, 0.33 (29%) in optB88-vdW and 0.29 (25%) in RPBE. In rev-vdW-DF2, all of them were too strong. RPBE's error is mostly that of NH₃ and two alkanes, which it binds too weakly or not at all. In rev-vdW-DF2, 7 differences between them of over 0.2 eV (0.61 on average) were 25% off, and 100% had the right sign. So rev-vdW-DF2 missed our pass mark (0.2 eV and 25%, with differences under 50% off and 85% right in sign). Trends between faces are barely tested. No measured case had a halogen, a precursor or a large ligand, or was on Mo or a compound.", "In all 26 whole reactions that were checked against tabulated enthalpies (of metal halides, carbonyls and RuO₄), all four methods put the way from the gaseous precursor to the film too far uphill, by a mean 1.6 to 1.9 eV a molecule (47% to 57% of the mean size). Their spread doesn't show this error, and how it's shared among the steps is unknown.", "That check is of clean faces. Among spectators only two values were checked, water's binding among O on Ru and CO's barrier to burning among O on Rh (with 0.44 of a layer, against the measured 0.5), and the mean absolute error was 0.18 eV (20% of the mean size) in rev-vdW-DF2, 0.33 (37%) in r²SCAN+rVV10, 0.18 (21%) in optB88-vdW and 0.27 (30%) in RPBE. These are too few for a pass.", "A lower arrangement may exist. A fragment that is no step's reactant has seldom had such a start.", "Of 161 random states and tops on covered faces, a search twice as long from another seed found one lower by over 0.1 eV for 29 (18%), by 1.12 eV at most, and only a higher one for 25. It found one for 1 of the 2 that had none.", "In 14 random cases with no spin in the narrower cells, VASP's r²SCAN+rVV10 gave the saddles' heights over their two ends within 0.008 eV of this program's on average (1.0% of their mean size), and 0.04 eV at worst."], "search": "The learned potential PET-MAD relaxed 56 starts, and then 32 changes to the lowest. The starts brought the free molecule down onto the layer or into a hole in it, or took its poses from the clean face, so a lower form may lie behind a barrier. Some were set aside, as it broke up (1 start). Another learned potential relaxed the lowest again. DFT relaxed 4 of the proposed structures.", "reaction": "Mo(CH2CHCH2)Cp(CO)2(g) → Mo(CH2CHCH2)Cp(CO)2*", "its_energy_eV": {"covered": {"rev-vdW-DF2": -5.1, "r²SCAN+rVV10": -5.74, "optB88-vdW": -4.77, "RPBE": -2.22, "range": "3.52 eV, 79% of their mean size (0.97 eV without RPBE)", "signs": "agree"}, "clean": {"rev-vdW-DF2": -5.17, "r²SCAN+rVV10": -5.74, "optB88-vdW": -4.85, "RPBE": -2.33}}, "rise_from_the_clean_face_eV": {"rev-vdW-DF2": 0.07, "r²SCAN+rVV10": 0.0, "optB88-vdW": 0.09, "RPBE": 0.1, "range": "0.10 eV, of values near zero (0.09 eV without RPBE)", "signs": "too near zero to tell"}, "entrance": "PET-MAD pressed the molecule through the layer onto the slab and lifted it off in several ways, and DFT relaxed only the highest point of the lowest one or two, with the height of its centre held and springs that keep its bonds from stretching far, which can raise it. A point whose layer then moved by over 0.8 Å is passed over, so the easiest way in may be lower. It lay 3.1 Å from the slab, and at -0.46 eV against the free molecule in rev-vdW-DF2. So no clear barrier over the gas was seen, but the potential may hide one further in.", "in_rev-vdW-DF2": {"bonded": "Mo to 4 Mo; C to 3 Mo (×3); H to 1 Mo; C to 1 Mo; C to 2 Mo; O to 2 Mo (×2)", "bonded_on_the_clean_face": "Mo to 4 Mo; C to 3 Mo (×3); H to 1 Mo; C to 1 Mo; C to 2 Mo; O to 1 Mo; O to 2 Mo", "bonds_to_the_slab_Å": {"Mo1–Mo(s)": [2.62, 2.98, 3.18, 3.23], "C2–Mo(s)": [2.3, 2.38, 2.38], "H3–Mo(s)": [2.06], "C5–Mo(s)": [2.2], "C7–Mo(s)": [2.31, 2.44], "C20–Mo(s)": [2.11, 2.26, 2.35], "O21–Mo(s)": [2.11, 2.53], "C22–Mo(s)": [2.1, 2.27, 2.35], "O23–Mo(s)": [2.11, 2.41]}, "own_bonds_Å": {"C2–H3": 1.16, "C2–C5": 1.49, "C5–C7": 1.46, "Mo1–C10": 2.38, "Mo1–C12": 2.36, "C10–C12": 1.42, "Mo1–C14": 2.35, "C12–C14": 1.42, "Mo1–C16": 2.38, "C14–C16": 1.43, "Mo1–C18": 2.41, "C10–C18": 1.43, "C16–C18": 1.42, "Mo1–C20": 2.09, "C20–O21": 1.36, "Mo1–C22": 2.09, "C22–O23": 1.37}, "bader_charge_e": -2.74, "bader_charges_e": {"Mo1": 1.12, "C2": -0.45, "C5": -0.26, "C7": -0.35, "C10": -0.15, "C12": -0.1, "C14": -0.11, "C16": -0.1, "C18": -0.13, "C20": -0.25, "O21": -1.07, "C22": -0.27, "O23": -1.07}, "work_function_eV": {"the_layer_alone": 4.85, "with_it": 4.05}, "wavenumbers_cm-1": "54 74 82 106 130 160 178 180 209 212 238 280 296 322 326 332 333 348 359 373 420 430 432 504 531 569 579 589 627 678 723 794 817 820 826 832 905 917 924 963 981 998 1007 1014 1038 1053 1058 1071 1085 1113 1120 1231 1252 1304 1336 1349 1355 1414 1425 2357 2578 2737 3011 3076 3129 3135 3142 3153 3157", "to_the_nearest_spectators_Å": ["O21–H(l) 2.78", "O21–H(l) 3.33", "O23–H(l) 3.34"], "structure_Å": "Mo1 0.00 0.00 2.25; C2 -1.56 -3.55 1.68; H3 -2.52 -4.15 1.93; H4 -0.72 -4.15 2.11; C5 -1.65 -2.20 2.31; H6 -1.17 -2.11 3.28; C7 -2.91 -1.52 2.01; H8 -3.81 -2.22 2.10; H9 -3.09 -0.58 2.55; C10 0.52 -0.71 4.45; H11 0.77 -1.75 4.67; C12 1.45 0.30 4.08; H13 2.52 0.17 3.94; C14 0.73 1.51 3.89; H15 1.14 2.46 3.57; C16 -0.65 1.25 4.17; H17 -1.46 1.97 4.10; C18 -0.78 -0.12 4.52; H19 -1.70 -0.62 4.79; C20 -0.86 1.72 1.42; O21 -1.21 2.97 1.81; C22 1.90 -0.25 1.41; O23 3.22 -0.18 1.75; Mo(s) -1.31 -1.70 0.19; Mo(s) -2.10 0.86 -0.05; Mo(s) 1.42 -1.69 -0.04; Mo(s) 0.70 1.01 -0.06; Mo(s) -3.05 -4.23 -0.06; Mo(s) -0.28 -4.28 -0.09; Mo(s) -4.01 -1.60 -0.02; Mo(s) -0.27 3.49 0.00; Mo(s) -3.00 3.51 0.10; Mo(s) 3.33 0.99 0.00; Mo(s) 4.20 -1.58 0.05; H(l) -2.66 5.23 1.10; H(l) -4.45 2.58 1.14; H(l) 5.52 -2.52 1.13"}, "doubts": ["Some of these results are doubtful; see the notes after them."], "notes_on_the_results": {"doubts": ["Mo(CH2CHCH2)Cp(CO)2* is 0.22 eV higher in rev-vdW-DF2 in the lowest pose found with no bond past the usual limit.", "In rev-vdW-DF2 2 of 4 starts of Mo(CH2CHCH2)Cp(CO)2* didn't stay as they were. The lowest of those became MoCp(CO)2* + CH2CHCH2*, 0.06 eV above the given state, which may be short-lived.", "On PET-MAD 19 of 112 starts of Mo(CH2CHCH2)Cp(CO)2* on the clean face broke up, so it may split as it lands. Its state is only the lowest that stayed whole."]}, "run_times": ["a search for a fragment's layers with the learned potential PET-MAD (142 atoms): 2,122 s on 16 vCPUs (AMD EPYC).", "anneals by molecular dynamics, and relaxations with a learned potential, and not DFT (108 atoms): 107 s on one shared H100.", "relaxations with a learned potential, and not DFT, 2 runs (108 to 131 atoms): 1 to 2 s each on one shared H100.", "rev-vdW-DF2 relaxation of a slab in our DFT code, 8 runs (108 to 131 atoms): 71 to 2,275 s each on 16 vCPUs (AMD EPYC, Intel Xeon).", "rev-vdW-DF2 single point on a slab in our DFT code, with a search for lower electronic states, 4 runs (108 to 131 atoms): 48 to 628 s each on 16 vCPUs (AMD EPYC).", "a search for a fragment's poses with the learned potential PET-MAD (123 atoms): 1,533 s on 16 vCPUs (AMD EPYC).", "a search for a fragment's poses among spectators with the learned potential PET-MAD (131 atoms): 1,037 s on 16 vCPUs (Intel Xeon).", "a run of our DFT code that needed more memory, 3 runs (108 to 131 atoms): 444 to 527 s each on 16 vCPUs (AMD EPYC, Intel Xeon).", "rev-vdW-DF2 single point on a slab in our DFT code, with a search for lower electronic states, 3 runs (108 to 131 atoms): 205 to 331 s each on 32 vCPUs (AMD EPYC).", "r²SCAN+rVV10 single point on a slab in our DFT code, with a search for lower electronic states, 4 runs (108 to 131 atoms): 216 to 852 s each on 16 vCPUs (AMD EPYC, Intel Xeon).", "optB88-vdW single point on a slab in our DFT code, with a search for lower electronic states, 4 runs (108 to 131 atoms): 85 to 392 s each on 16 vCPUs (AMD EPYC, Intel Xeon).", "RPBE single point on a slab in our DFT code, with a search for lower electronic states, 4 runs (108 to 131 atoms): 67 to 112 s each on 16 vCPUs (AMD EPYC).", "rev-vdW-DF2 force constants of an adsorbate by finite differences in our DFT code, 4 runs (131 atoms): 1,348 to 3,053 s each on 16 vCPUs (AMD EPYC, Intel Xeon).", "rev-vdW-DF2 relaxation with a molecule's height held in our DFT code, with the learned potential PET-MAD choosing the steps, 2 runs (131 atoms): 483 to 1,165 s each on 16 vCPUs (AMD EPYC, Intel Xeon)."]}